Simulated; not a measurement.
{"material": "amorphous Ca₆₈Zr₂₀B₇P₅", "nominal_atomic_percent": {"B": 7.0, "Ca": 68.0, "P": 5.0, "Zr": 20.0}, "how_its_cells_were_made": "The learned potential PET-MAD-S 1.6 cooled 6 melts of about 100 atoms (starting temperature 3700 to 4300 K) at 100 to 120 K/ps, with its pressure corrected to DFT's, to 45% of their starting temperature, and then to 300 K in a few ps. VASP, in r²SCAN at one k-point, without spin, then relaxed each glass's atoms and volume at 0 K. So fast a quench leaves more disorder than a real glass has, and the composition may really crystallise or unmix.", "caution": "Some of these results are doubtful; see the notes after them.", "cells": 6, "density": {"method": "The volume that VASP's r²SCAN gave after the learned potential's quench.", "known_error": "Against 31 measured amorphous metals it was 3% high on average, and its root-mean-square error in a change was 9%.", "g_per_cm3": 2.28}, "resistivity": {"method": "Calculated by the Kubo–Greenwood formula, in r²SCAN without spin, by our plane-wave PAW DFT code, at 500 eV on a shifted 3×3×3 mesh. The formula's delta function is broadened to a half-width of 0.1 eV at 1/e of its height. The cells' conductivities are averaged over the axes and then over the cells. The structure is VASP's relaxed one, with no thermal motion, so the temperature enters only by the Fermi function. Spin–orbit coupling, localisation beyond the cell, and a real sample's impurities, voids and surfaces are left out.", "known_error": "It narrowly missed our bar on 93 measured amorphous metals with under 40% of Mn, Fe and Co. It was about 10% low on average, and the root-mean-square error of the logarithm was 26% (32% among films), against 53% for one constant. By a split made afterwards, the 71 that are based on transition metals give 21% against 28%, with 83% of clearly different pairs in the right order, where our bar is 85%. All ten that measure over 300 µΩ cm came out at 0.4 to 0.7 of that. Only one of the 93 held nitrogen, and none was a boride or phosphide of an early transition metal.", "numerical_tests": "In tests on other cells, a 4×4×4 mesh moved seven resistivities by −2 to +7%. In PBEsol, 200 atoms moved three glasses' by about 1%, and raised a better conductor's by 19%. Our own sum on VASP's matrix elements agreed within 3% in three cells, in r²SCAN and PBEsol.", "cautions": ["Some of these results are doubtful; see the notes after them."], "at_300_k_microohm_cm": 145.0, "its_standard_error_over_the_cells": 4.0, "by_cell_microohm_cm": {"1": 164.0, "2": 131.0, "3": 145.0, "4": 143.0, "5": 148.0, "6": 145.0}, "at_other_broadenings_microohm_cm": {"0.05 eV": 149.0, "0.2 eV": 150.0, "0.4 eV": 179.0}, "notes_on_the_results": {"cautions": ["In cells 1, 4 and 5, the program found no broadening at which the conductivity is level at 300 K.", "Among the checked alloys that were calculated at 100 to 200 µΩ cm, one constant did as well as this method (22%), so a small difference from another such alloy may not be real."]}}, "thermal_conductivity": {"method": "The electrons' part is from the same Kubo–Greenwood sums, in r²SCAN without spin, by our plane-wave PAW DFT code. The vibrations' part is by the harmonic theory of Allen and Feldman, in r²SCAN without spin, by our plane-wave PAW DFT code. That relaxed the atoms of cells 1 and 2 again, and found the force constants by perturbation theory, at 500 eV and Γ with the levels smeared by 0.2 eV. They were interpolated to 4×4×4 wavevectors, and the theory's delta function was given a standard deviation of 0.42 to 0.43 meV. The structure is frozen at every temperature. Anharmonicity and the long free paths of sound waves are left out.", "known_error": "It failed our check on 17 totals from laboratories, with a root-mean-square error of the logarithm of 44%, against 42% for a guess from one resistivity for all. Without one paper's three Fe–Sn films, whose values are indirect, those are 27 and 39%. By a split made afterwards, the seven non-magnetic ones, all bulk glasses of Zr or Pd, give 9 and 15%, but are too few to judge by. The electrons' part has the resistivity's error. In five non-magnetic glasses the vibrations' part was 0.4 to 0.8 of what the measured total leaves after the Wiedemann–Franz law. Only room temperature was compared.", "total_at_300_k_w_per_m_k": 5.38, "electrons_part_at_300_k_w_per_m_k": 5.02, "their_lorenz_number_v2_per_k2": 2.43e-08, "vibrations_part_at_300_k_w_per_m_k": 0.37, "total_by_temperature_w_per_m_k": {"100 K": 1.99, "150 K": 2.86, "200 K": 3.71, "250 K": 4.55, "300 K": 5.38, "400 K": 7.03, "500 K": 8.65, "600 K": 10.3}}, "thermopower": {"method": "The same Kubo–Greenwood sums, in r²SCAN without spin, by our plane-wave PAW DFT code.", "known_error": "It isn't converged in the mesh or the broadening, and halving or doubling that flipped its sign in about a third of 270 alloys. In three papers' nine glasses, eight of them based on Ca or Ga, its sign was right, and its root-mean-square error was 4 µV/K, against 6 for guessing zero. It didn't follow their changes with composition.", "at_300_k_microvolt_per_k": 0.3, "its_standard_error_over_the_cells": 1.0, "at_other_broadenings_microvolt_per_k": {"0.05 eV": -3.8, "0.2 eV": 1.5}}, "density_of_states": {"method": "Our sums over the same levels, in r²SCAN without spin, by our plane-wave PAW DFT code, each broadened by exp(−x²/s²) with s = 0.15 eV, and counting both spins.", "known_error": "It wasn't checked against measurements. A measured Sommerfeld coefficient is larger than the bare one, by the electrons' coupling to vibrations and spins.", "at_the_fermi_level_per_ev_and_atom": 1.0, "bare_sommerfeld_coefficient_mj_per_k2_and_mole_of_atoms": 2.4, "by_depth_below_the_fermi_level_per_ev_and_atom": {"0.5 eV": 0.89, "1 eV": 0.77, "1.5 eV": 0.63, "2 eV": 0.51, "2.5 eV": 0.41, "3 eV": 0.39, "3.5 eV": 0.37, "4 eV": 0.23, "4.5 eV": 0.1, "5 eV": 0.03, "5.5 eV": 0.02, "6 eV": 0.01, "6.5 eV": 0.06, "7 eV": 0.05, "7.5 eV": 0.01, "8 eV": 0.0}}, "thermodynamics": {"method": "Our harmonic sums over the modes of cells 1 and 2, in r²SCAN without spin, by our plane-wave PAW DFT code, at constant volume and with no part for electrons or spins.", "known_error": "They weren't checked against measurements. They leave out anharmonicity, expansion, the glass transition and the configurational entropy.", "heat_capacity_j_per_g_k": {"100 K": 0.369, "150 K": 0.432, "200 K": 0.462, "250 K": 0.48, "300 K": 0.49, "400 K": 0.503, "500 K": 0.509, "600 K": 0.513}, "vibrational_entropy_at_300_k_j_per_k_and_mole_of_atoms": 38.8, "zero_point_energy_mev_per_atom": 28.6}, "notes_on_the_results": {"caution": ["Some or all of this alloy's cells have partly unmixed, into domains about as wide as a cell. So the values can depend on the cell's size, and needn't be a uniform glass's."]}, "run_times": ["r²SCAN ground state and Kubo–Greenwood sums in our DFT code, 6 runs (100 atoms): 603 to 792 s each on 16 vCPUs (AMD EPYC, Intel Xeon).", "r²SCAN relaxation, perturbation theory and Allen–Feldman sums in our DFT code, 2 runs (100 atoms): 4,361 to 4,896 s each on 16 vCPUs (AMD EPYC)."]}